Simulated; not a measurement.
{"formula": "Na4Pa3NbN8", "space_group": "R-3m", "property": "refractive index and optical absorption", "method": {"name": "r²SCAN with spin–orbit coupling, by independent particles, with the shift that would give HSE06's gap without the coupling, and without excitons, local fields or phonons", "program": "dft", "known_error": "In our tests it missed 15 measured gaps of compounds of Tl, Pb or Bi by 0.4 eV on average, mostly too low, and eight refractive indices were 4% too high."}, "notes": ["Each transition is smeared by 0.1 eV, which limits how well an onset is placed.", "r²SCAN misplaces the f levels of Pa, so the transitions from or to them are unreliable.", "The remaining notes are on the crystal's structure and ground state.", "Few compounds of Pa have been made, so a missing competing phase is likelier than usual.", "The gap in r²SCAN is typically 20 to 30% too narrow, by our tests.", "With spin–orbit coupling a gap in r²SCAN is usually too narrow, so it needn't be nearer the real one than the gap without."], "values": {"refractive_index_at_long_wavelengths": 2.58, "electronic_permittivity": 6.65, "refractive_index_at_589_nm": 2.81, "refractive_index_at_589_nm_by_polarisation": {"across c": 3.02, "along c": 2.32}, "birefringence_at_long_wavelengths": 0.547, "birefringence_at_589_nm": 0.704, "abbe_number": null, "onset_of_direct_absorption_at_1_per_μm_eV": 2.61, "onset_above_band_gap_eV": 0.49, "onset_of_direct_absorption_at_10_per_μm_eV": 2.93, "direct_absorption_at_589_nm_per_μm": 0, "efficiency_of_an_ideal_solar_cell_0.5_μm_thick_by_direct_absorption_percent": 8.8}, "structure": {"cell": {"a": 6.916, "c": 16.926}, "sites": [["Na", "3a", 0, 0, 0], ["Na", "9e", 0.5, 0, 0], ["Pa", "9d", 0.5, 0, 0.5], ["Nb", "3b", 0, 0, 0.5], ["N", "6c", 0, 0, 0.23], ["N", "18h", 0.1588, 0.8412, 0.5623]], "relaxed_in": "r²SCAN", "starting_structure": "a calculated one from the Alexandria database"}, "ground_state": {"method": "r²SCAN", "program": "dft", "energy_above_hull_meV_per_atom": 41, "magnetic_order": "none"}, "notes_on_the_results": {"notes": ["Every transition is moved up by 0.87 eV, which without the coupling would make the least direct gap 2.83 eV, as in HSE06. The coupling narrows r²SCAN's least direct gap by 0.41 eV, to 1.55 eV, which the shift makes 2.42 eV. It narrows r²SCAN's band gap by 0.42 eV, and the same change turns the 2.54 eV in HSE06 into 2.12 eV. The calculated cell is nearly 4 copies of a smaller one, whose bands it folds together, so the least direct gap here may be an indirect gap of that smaller cell.", "Some polarisation reaches 1 per μm at 2.58 eV, and at 2.82 eV all of them do, a spread of 0.24 eV. By axis, it is first reached at 2.58 eV across c and 2.82 eV along c.", "Up to 9 eV, the mean ε₂, smoothed by 0.1 eV, has peaks of 7.7 at 4.4 eV and 6.6 at 7.0 eV.", "The mean index rises by 0.2816 from 656 to 486 nm, for an Abbe number of 6.4, which doesn't count, since the crystal absorbs at or near those wavelengths.", "Sunlight (AM1.5G) offers 12.1 mA/cm² above the band gap of 2.12 eV, of which a film 500 nm thick on a mirror, with no reflection at its front, absorbs 5.3 by direct transitions. With only the radiative loss of a perfect absorber with that gap, a film's efficiency would be 8.8%.", "Without the coupling, by the same functional and shift, absorption would reach 1 per μm at 2.87 eV, which is 0.33 eV above its band gap of 2.54 eV; the index at 589 nm would be 2.79; a film's efficiency would be 5.5%."]}, "run_times": {"this_property": ["r²SCAN single point (16 atoms, 50 k-points): 18 s on 4 vCPUs (Intel Xeon).", "HSE06 single point with band energies (16 atoms, 50 k-points, bands at 3 k-points): 47 s on 16 vCPUs (Intel Xeon).", "r²SCAN+SOC single point with band energies (16 atoms, 50 k-points, with a search for the band edges over many further k-points): 11 s on 16 vCPUs (Intel Xeon).", "r²SCAN+SOC single point with independent-particle optics (16 atoms, 4×4×4 k-mesh, 16×16×16 k-mesh for the optics, 182 empty bands): 31 min on 32 vCPUs (Intel Xeon).", "r²SCAN single point with independent-particle optics (16 atoms, 4×4×4 k-mesh, 16×16×16 k-mesh for the optics, 155 bands): 71 s on 16 vCPUs (Intel Xeon).", "r²SCAN single point with independent-particle optics (16 atoms, 4×4×4 k-mesh, 155 bands, k·p interpolation between the k-points): 92 s on 4 vCPUs (Intel Xeon).", "Together these used 17 vCPU-hours."]}}